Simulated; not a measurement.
{"formula": "NaCuTiSeS2", "space_group": "Cmcm", "property": "Bader charges", "method": {"name": "r²SCAN, with Bader's analysis of the density", "program": "our DFT code", "known_error": "In our tests on over 100 crystals, our DFT code's and VASP's mean charges of an element differed by 0.01 e in the median, and by about 0.3 e at most, in perchlorates, where our DFT code's match a calculation with all the electrons."}, "notes": ["A Bader charge is not an oxidation state: in a salt it's usually smaller, and in an alloy it also counts how the atoms share the space.", "Our own script averages the atoms' charges, and gives any maximum of the density on a bond between two like atoms of a non-metal or metalloid to those atoms.", "Electrons between the atoms, as in an electride, count as an atom's unless the density has a maximum there.", "The remaining notes are on the crystal's structure and ground state.", "r²SCAN puts Cu's and Ag's filled d levels too high, so such a compound's gap is typically 0.6 to 1.1 eV too narrow, and can close."], "values": {"mean_charges_e": {"Na": 0.88, "Cu": 0.4, "Ti": 1.8, "Se": -0.93, "S": -1.08}, "mean_basin_volumes_Å3": {"Na": 9.7, "Cu": 12.3, "Ti": 9.4, "Se": 28.1, "S": 27.8}}, "structure": {"cell": {"a": 3.573, "b": 13.261, "c": 9.717}, "sites": [["Na", "4c", 0, 0.233, 0.25], ["Cu", "4c", 0, 0.5322, 0.25], ["Ti", "4a", 0, 0, 0], ["Se", "4c", 0, 0.9135, 0.25], ["S", "8f", 0, 0.3786, 0.5559]], "relaxed_in": "r²SCAN", "starting_structure": "a calculated one from the Open Quantum Materials Database"}, "ground_state": {"method": "r²SCAN", "program": "our DFT code", "energy_above_hull_meV_per_atom": 33, "magnetic_order": "none"}, "run_times": {"this_property": ["Our DFT code, r²SCAN single point with Bader charges (12 atoms, 432 k-points): 21 s on 16 vCPUs (Intel Xeon)."]}}